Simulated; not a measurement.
{"formula": "Rb3Ac(AsO4)2", "space_group": "P-3m1", "property": "relaxed structure and formation energy", "method": {"name": "r²SCAN", "program": "dft", "known_error": "On oxides and halides in our tests, it missed measured formation enthalpies by 0.07 eV per atom and volumes by 1% on average."}, "notes": ["A learned potential took the relaxation's first steps, and DFT finished it. No distortion of lower symmetry was looked for, except any that an order of spins or orbitals brings, so the crystal may be unstable against one.", "The values with spin–orbit coupling rest on a further run, with no atom moved. All the others leave it out.", "The hull is built from a list of measured and predicted phases of these elements, in the same method. Most of those were relaxed by a learned potential and then loosely by DFT, which in a few left the potential's cell as it was.", "A label such as Rb1 counts that element's sites, in the structure's order.", "The formation energy is relative to bcc Rb, fcc Ac, black As (not its usual form) and O₂ molecules.", "Our list of phases has no other structure of this formula, so none was compared.", "Actinium has no stable isotope, so this crystal is radioactive.", "The gap in r²SCAN is typically 20 to 30% too narrow, by our tests."], "structure": {"cell": {"a": 6.164, "c": 8.087}, "sites": [["Rb", "1a", 0, 0, 0], ["Rb", "2d", "1/3", "2/3", 0.292], ["Ac", "1b", 0, 0, 0.5], ["As", "2d", "1/3", "2/3", 0.7614], ["O", "2d", "1/3", "2/3", 0.9654], ["O", "6i", 0.1851, 0.8149, 0.6816]], "relaxed_in": "r²SCAN", "before_relaxation": {"source": "a calculated one from the Alexandria database", "space_group": "P-3m1", "cell": {"a": 6.231, "c": 8.338}, "sites": [["Rb", "1a", 0, 0, 0], ["Rb", "2d", "1/3", "2/3", 0.2765], ["Ac", "1b", 0, 0, 0.5], ["As", "2d", "1/3", "2/3", 0.7542], ["O", "2d", "1/3", "2/3", 0.9562], ["O", "6i", 0.1833, 0.8167, 0.6774]]}}, "values": {"formation_energy_eV_per_atom": -2.18, "energy_above_hull_meV_per_atom": 16, "cohesive_energy_eV_per_atom": 4.63, "band_gap_eV": 4.44, "gap_is_direct": true, "least_direct_gap_eV": 4.44, "density_g_per_cm3": 4.75, "volume_Å3_per_atom": 19.01, "magnetic_order": "none", "formation_energy_with_spin_orbit_eV_per_atom": -2.179, "band_gap_with_spin_orbit_eV": 4.4, "least_direct_gap_with_spin_orbit_eV": 4.4, "dimensions_of_bonding": 3, "is_polar": false, "nearest_neighbours_Å": {"As–O": 1.65, "Ac–O": 2.46, "Rb–O": 2.64}, "neighbours": {"Rb1": "12 O (6 at 3.25 and 6 at 3.57 Å)", "Rb2": "10 O (1 at 2.64, 6 at 3.10 and 3 at 3.53 Å) [3 more O at 4.12 Å]", "Ac": "6 O at 2.46 Å [AcO₆ octahedron]", "As": "4 O (1 at 1.65 and 3 at 1.71 Å) [AsO₄ tetrahedron]", "O1": "1 As at 1.65 Å and 4 Rb (1 at 2.64 and 3 at 3.57 Å)", "O2": "1 As at 1.71 Å, 1 Ac at 2.46 Å and 4 Rb (2 at 3.10, 1 at 3.25 and 1 at 3.53 Å)"}, "shortest_distances_of_other_pairs_Å": {"Rb–As": 3.58, "Rb–Ac": 3.94}, "lowest_mixture_of_other_formulas": [{"formula": "Rb3AsO4", "space_group": "Pnma", "share_of_atoms": 0.571, "formation_energy_eV_per_atom": -1.857, "structure_is_by_analogy": true}, {"formula": "AcAsO4", "space_group": "P2_1/c", "share_of_atoms": 0.429, "formation_energy_eV_per_atom": -2.647, "structure_is_by_analogy": true}], "energy_above_that_mixture_meV_per_atom": 16}, "notes_on_the_results": {"notes": ["Through its 6 O, Ac shares corners with 6 As. Through its 4 O, As shares corners with 3 Ac. That count leaves out Rb.", "The relaxed crystal is itself among the listed phases, one from Alexandria.", "No moments survive from a start with parallel spins.", "The band gap is direct, at Γ."]}, "run_times": {"relaxation_and_ground_state": ["The learned potential PET-MAD, first guess at the structure, which DFT may not use (14 atoms): 23 s on 4 vCPUs (AMD EPYC).", "r²SCAN single point, 3 runs (14 atoms): from 10 s (36 k-points) to 33 s (36 k-points, spin-polarised) on 4 vCPUs (Intel Xeon), summing to 66 s.", "r²SCAN relaxation (14 atoms, 36 k-points, 6 steps): 39 s on 4 vCPUs (Intel Xeon).", "r²SCAN single point with band energies, 2 runs (14 atoms, 36 k-points): 14 s (bands at 15 k-points) and 26 s (bands at 46 k-points) on 4 vCPUs (Intel Xeon).", "r²SCAN+SOC single point with band energies (14 atoms, 36 k-points, bands at 9 k-points): 18 s on 16 vCPUs (Intel Xeon).", "Together these used 16 vCPU-minutes."]}}